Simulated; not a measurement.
{"formula": "TiSnO3", "space_group": "R-3", "property": "electronic permittivity and Born charges", "method": {"name": "HSE06 perturbation theory, with the ions held, on the structure from r²SCAN+rVV10", "program": "dft", "known_error": "In our tests of HSE06 on 19 crystals without moments, the electronic permittivity was typically 2% from the measured one, and at worst 35% too low."}, "notes": ["The indices and the reflectance, at normal incidence, hold well below the gap and above the vibrations, and the polarisability is by Clausius and Mossotti's relation. A single permittivity is a mean over directions, and the single index and the reflectance follow from the mean electronic permittivity. The principal indices are listed lowest first, and the birefringence is their spread.", "Tensors have x along a and y in the plane of a and b, and a Born tensor is that of the atom at its site's listed position, with a row for each direction of the field.", "The structure's stability wasn't tested in HSE06.", "The values leave out spin–orbit coupling.", "The remaining notes are on the crystal's structure and ground state.", "The gap in r²SCAN+rVV10 is typically 20 to 30% too narrow, by our tests."], "caution": "Some of these results are doubtful; see the notes after them.", "values": {"electronic_permittivity": 5.2, "refractive_index": 2.28, "principal_refractive_indices": [2.159, 2.339, 2.339], "birefringence": 0.179, "reflectance_below_the_gap": 0.152, "electronic_polarisability_Å3_per_formula_unit": 10.6, "electronic_permittivity_tensor": [[5.47, 0, 0], [0, 5.47, 0], [0, 0, 4.66]], "born_charges_e": [{"site": "Ti", "mean": 5.49, "tensor": [[6.46, 0.24, 0], [-0.24, 6.46, 0], [0, 0, 3.56]]}, {"site": "Sn", "mean": 2.97, "tensor": [[2.83, -0.07, 0], [0.07, 2.83, 0], [0, 0, 3.25]]}, {"site": "O", "mean": -2.82, "tensor": [[-3.29, -0.07, -0.86], [0.05, -2.9, 1.56], [-0.65, 1.17, -2.27]]}]}, "structure": {"cell": {"a": 5.062, "c": 20.54}, "sites": [["Ti", "6c", 0, 0, 0.1701], ["Sn", "6c", 0, 0, 0.393], ["O", "18f", 0.0012, 0.3555, 0.5519]], "relaxed_in": "r²SCAN+rVV10", "starting_structure": "a calculated one from the Materials Project"}, "ground_state": {"method": "r²SCAN+rVV10", "program": "dft", "energy_above_hull_meV_per_atom": 27, "magnetic_order": "none"}, "notes_on_the_results": {"notes": ["Where the gap without exact exchange is narrow or closed, as it is here, HSE06's electronic permittivity can be far off."]}, "run_times": {"this_property": ["HSE06 single point (10 atoms, 32 k-points): 21 s on 16 vCPUs (AMD EPYC).", "HSE06 DFPT permittivity and Born charges with their ground state (10 atoms, 32 k-points): 3.9 min on 16 vCPUs (Intel Xeon).", "HSE06 DFPT permittivity and Born charges with their ground state (10 atoms, 196 k-points): 13 min on 32 vCPUs (AMD EPYC).", "r²SCAN DFPT permittivity and Born charges with their ground state (10 atoms, 32 k-points): 44 s on 4 vCPUs (AMD EPYC).", "r²SCAN DFPT permittivity and Born charges with their ground state (10 atoms, 108 k-points, 144-point k-mesh for the field's response in a reduced basis): 91 s on 16 vCPUs (AMD EPYC).", "Together these used 8.6 vCPU-hours."]}}